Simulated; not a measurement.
{"formula": "SrAu6Si2", "space_group": "P4/mmm", "property": "Mössbauer parameters", "of": {"nucleus": "197Au"}, "method": {"name": "r²SCAN", "program": "dft", "known_error": "Those of linear gold(I) were 11 to 38% too small, and those of square-planar gold(III) up to 1.9 mm/s off, most of all where the measured one is near zero."}, "notes": ["Spin–orbit coupling is left out, which can move the gradients at and beside Au. In our tests it moved some heavy elements' by next to nothing, and Bi's in Bi₂Se₃ by over half.", "Where the asymmetry is near 1, the signs and Vzz's axis say little."], "structure": {"cell": {"a": 4.502, "c": 8.397}, "sites": [["Sr", "1a", 0, 0, 0], ["Au", "1b", 0, 0, 0.5], ["Au", "1d", 0.5, 0.5, 0.5], ["Au", "4i", 0, 0.5, 0.2792], ["Si", "2h", 0.5, 0.5, 0.1467]], "relaxed_in": "r²SCAN", "starting_structure": "a guess, made by putting other elements into a known structure and scaling its cell"}, "values": {"sites": {"Au1": {"isomer_shift_mm_per_s": null, "quadrupole_splitting_mm_per_s": 0.5, "Vzz_1e21_V_per_m2": 4.73, "asymmetry": 0, "Vzz_axis": "along c"}, "Au2": {"isomer_shift_mm_per_s": null, "quadrupole_splitting_mm_per_s": 0.47, "Vzz_1e21_V_per_m2": 4.39, "asymmetry": 0, "Vzz_axis": "along c (towards a neighbouring Si)"}, "Au3": {"isomer_shift_mm_per_s": null, "quadrupole_splitting_mm_per_s": 1.29, "Vzz_1e21_V_per_m2": 10.8, "asymmetry": 0.89, "Vzz_axis": "at right angles to c"}}}, "ground_state": {"method": "r²SCAN", "program": "dft", "energy_above_hull_meV_per_atom": 19, "magnetic_order": "none"}, "notes_on_the_results": {"notes": ["The parameters are for atoms at rest. Velocities are for the γ ray of 77.3 keV. The splitting has the sign of eQVzz, for the ground level's tabulated quadrupole moment Q of +547 mb (Stone, IAEA, INDC(NDS)-0833, 2021). A site's number counts its element's sites in the structure's order.", "At Au1 the isomer shift comes out as −0.24 mm/s.", "At Au2 the isomer shift comes out as −0.22 mm/s.", "At Au3 the isomer shift comes out as +2.20 mm/s.", "By Löwdin's projections in the DFT code, Au1's d orbitals hold 9.82 electrons, and dxy + dx²−y² − (dxz + dyz)/2 − dz² is +0.01, with z along the axis of Vzz; Au2's d orbitals hold 9.74 electrons, and dxy + dx²−y² − (dxz + dyz)/2 − dz² is +0.04, with z along the axis of Vzz; Au3's d orbitals hold 9.66 electrons, and dxy + dx²−y² − (dxz + dyz)/2 − dz² is −0.09, with z along the axis of Vzz. These counts move charge from anions to cations, so they compare only between sites with like neighbours, and to about 0.03 electron. A positive imbalance makes Vzz more positive, but uneven p orbitals, which aren't counted, often outweigh it.", "The isomer shift is against a source in Pt, from the density at the nucleus by a straight line that is fitted to the measured shifts of 12 sites. It misses those by nearly a fifth of their range, so the shift isn't given as a value."]}, "run_times": {"this_property": ["r²SCAN single point with electric field gradients (9 atoms, 2,268 k-points): 77 s on 4 vCPUs (Intel Xeon).", "r²SCAN single point with electric field gradients on a coarser k-mesh as a check (9 atoms, 1,152 k-points): 49 s on 4 vCPUs (Intel Xeon).", "r²SCAN single point (9 atoms, 512 k-points): 24 s on 4 vCPUs (AMD EPYC).", "Together these used 10 vCPU-minutes."]}}